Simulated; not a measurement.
{"formula": "Mg2C", "space_group": "Fm-3m", "property": "surface energy and band edges", "of": {"face": "(3 3 1)", "termination": "Mg, with C at 0.31 Å beneath it as cut"}, "method": {"name": "r²SCAN on a slab, with HSE06 for the band edges that are marked so", "program": "dft", "known_error": "In our tests on ten faces, ionisation energies were on average 0.4 eV off in HSE06 and 0.8 in r²SCAN, and up to 1.1 and 1.7 too low (MgO), and seven faces' affinities 0.3 and 0.4 eV off on average, and up to 0.9 and 1.2; the surface energy is untested."}, "notes": ["The band edges are the crystal's own, and leave out the face's states in the gap.", "The cut breaks 18.7 Mg–C (2.35 Å) bonds per nm², for the two new faces together.", "The slab is bare and stoichiometric. A learned potential (PET-OMat) chose its cut and starting positions, from which r²SCAN relaxed it, with its middle held. A reconstruction may have been missed.", "The remaining notes are on the crystal's structure and ground state.", "The gap in r²SCAN is typically 20 to 30% too narrow, by our tests."], "caution": "Some of these results are doubtful; see the notes after them.", "values": {"surface_energy_J_per_m2": 1.29, "ionisation_energy_eV": 3.76, "electron_affinity_eV": 2.65, "ionisation_energy_hse06_eV": 3.94, "electron_affinity_hse06_eV": 2.54, "gap_at_face_eV": 0.99, "empty_surface_states_below_conduction_bottom_eV": 0.12, "tensile_surface_stress_averaged_over_directions_N_per_m": 1.7, "outer_atoms_move_out_from_slab_middle_A": {"Mg": -0.03}}, "structure": {"cell": {"a": 5.422}, "sites": [["Mg", "8c", 0.25, 0.25, 0.25], ["C", "4a", 0, 0, 0]], "relaxed_in": "r²SCAN", "starting_structure": "a calculated one from the Materials Cloud three-dimensional crystals database, as copied in the data set Massive Atomic Diversity", "slab": {"atoms": 45, "thickness_A": 18.7, "surface_cell": {"a": 3.83, "b": 8.57, "gamma": 77.1}}}, "ground_state": {"method": "r²SCAN", "program": "dft", "energy_above_hull_meV_per_atom": 161, "magnetic_order": "none"}, "notes_on_the_results": {"notes": ["The gap at the face isn't converged with thickness: a thinner slab's is at most 0.68 eV."]}, "run_times": {"this_property": ["The learned potential PET-OMat, first guess at the structure, which DFT may not use (3 atoms): 8 s on 4 vCPUs (AMD EPYC).", "The learned potential PET-OMat, screening and relaxations of candidate slabs, 3 runs (at most 128 atoms): from 27 s (1 face) to 61 s (7 faces) on 16 vCPUs, summing to 2.2 min.", "r²SCAN relaxation in a fixed cell, 2 runs (25 k-points, cell with vacuum): 13 s (21 atoms, 2 steps) and 15 s (15 atoms, 4 steps) on 4 vCPUs (AMD EPYC).", "r²SCAN relaxation in a fixed cell, 6 runs (cell with vacuum): from 13 s (24 atoms, 15 k-points, 3 steps) to 2.4 min (66 atoms, 18 k-points, 5 steps) on 16 vCPUs (AMD EPYC), summing to 6.7 min.", "r²SCAN single point, 11 runs: from 2 s (3 atoms, 288 k-points) to 44 s (48 atoms, 10 k-points, cell with vacuum) on 4 vCPUs (AMD EPYC), summing to 2.6 min.", "r²SCAN single point, 5 runs (cell with vacuum): from 19 s (33 atoms, 48 k-points) to 51 s (66 atoms, 24 k-points) on 16 vCPUs (AMD EPYC), summing to 2.6 min.", "r²SCAN single point with band energies, 3 runs: from 1 s (3 atoms, 7×7×7 k-mesh, bands at 1 k-point) to 16 s (21 atoms, 36 k-points, bands at 16 k-points, cell with vacuum) on 4 vCPUs (AMD EPYC), summing to 19 s.", "r²SCAN single point with band energies, 3 runs (cell with vacuum): from 28 s (33 atoms, 48 k-points, bands at 33 k-points) to 1.7 min (66 atoms, 24 k-points, bands at 21 k-points) on 16 vCPUs (AMD EPYC), summing to 3.1 min.", "HSE06 single point with band energies, 2 runs (3 atoms, 7×7×7 k-mesh): 5 s (bands at 1 k-point) and 12 s (bands at 3 k-points) on 16 vCPUs.", "HSE06 single point, 4 runs (cell with vacuum): from 17 s (15 atoms, 16 k-points) to 9.9 min (48 atoms, 10 k-points) on 16 vCPUs (AMD EPYC), summing to 16 min.", "Together these used 8.4 vCPU-hours.", "These runs were for 4 cuts of its faces together."]}}